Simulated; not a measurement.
{"formula": "LaMnO3", "space_group": "P6_3/mmc", "property": "Bader charges", "method": {"name": "r²SCAN+U (U = 1.7 eV on Mn), with Bader's analysis of the density", "program": "our DFT code", "known_error": "In our tests on over 100 crystals, our DFT code's and VASP's mean charges of an element differed by 0.01 e in the median, and by about 0.3 e at most, in perchlorates, where our DFT code's match a calculation with all the electrons."}, "notes": ["A Bader charge is not an oxidation state: in a salt it's usually smaller, and in an alloy it also counts how the atoms share the space.", "Our own script averages the atoms' charges, and gives any maximum of the density on a bond between two like atoms of a non-metal or metalloid to those atoms.", "Electrons between the atoms, as in an electride, count as an atom's unless the density has a maximum there.", "The remaining notes are on the crystal's structure and ground state.", "r²SCAN+U can choose the wrong magnetic order, or give one to a crystal that really has none."], "caution": "The crystal's structure or ground state is in some doubt; see the notes after the results.", "values": {"mean_charges_e": {"La": 2.17, "Mn": 1.75, "O": -1.31}, "mean_basin_volumes_Å3": {"La": 17.5, "Mn": 10.5, "O": 14.5}}, "structure": {"cell": {"a": 3.815, "c": 11.355}, "sites": [["La", "2a", 0, 0, 0], ["Mn", "2c", "1/3", "2/3", 0.25], ["O", "2b", 0, 0, 0.25], ["O", "4f", "1/3", "2/3", 0.0873]], "relaxed_in": "r²SCAN+U (U = 1.7 eV on Mn)", "starting_structure": "a calculated one from the Alexandria database"}, "ground_state": {"method": "r²SCAN+U", "program": "our DFT code", "energy_above_hull_meV_per_atom": 109, "magnetic_order": "antiferromagnetic", "kind_of_order_is_decided_in_this_method": false}, "notes_on_the_results": {"notes": ["The remaining notes are on the crystal's structure and ground state.", "The crystal lies 109 meV per atom above another structure of this formula, a measured one (COD 1006141) in space group Pnma.", "The magnetic order is undecided, since the lowest states are too close to rank with confidence.", "The Mn ions lie on a symmetry axis and, by a rough count from the net moment, may have their d level partly filled, and no run started from a Jahn–Teller distortion that alternates from ion to ion. So r²SCAN+U could have missed a gap that needs such a distortion, or an order of the orbitals or charges.", "The crystal comes out as a metal with its U, which suits insulators: a U favours moments, and an order of charges or orbitals that would open a gap can be missed."]}, "run_times": {"this_property": ["Our DFT code, r²SCAN+U single point with Bader charges (10 atoms, 845 k-points, spin-polarised): 36 s on 16 vCPUs (Intel Xeon)."]}}